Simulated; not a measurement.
{"formula": "AgIn2AsS2", "space_group": "I-4m2", "property": "point defect", "of": {"defect": "S vacancy"}, "method": {"name": "r²SCAN+rVV10 supercell at one k-point, searched from several starting structures in PBEsol, corrected for its size, and set against HSE06's band edges", "program": "VASP 6.6.1, with our DFT code for the band edges and the permittivity, and pydefect 0.10.1 for the correction", "known_error": "Seven anion vacancies' levels were 0.6 eV from measured ones on average; formation energies were 0.5 eV off for Schottky and Frenkel pairs, nearly all in halides, and a like calculation of neutral oxygen vacancies was 0.8 eV off."}, "notes": ["The remaining notes are on the crystal's structure and ground state.", "r²SCAN+rVV10 puts Cu's and Ag's filled d levels too high, so such a compound's gap is typically 0.6 to 1.1 eV too narrow, and can close."], "caution": "Some of these results are doubtful; see the notes after them.", "values": {"host_band_gap_eV": 0.8, "stable_charges": [2, 0], "further_charges_may_be_stable": true, "transition_levels": [{"charges": "+2/0", "above_valence_band_eV": null, "below_conduction_band_eV": null}], "formation_energy_with_fermi_level_at_valence_band_top_eV": {"+2": 1.26, "+1": 1.66, "0": null, "-1": 2.22, "-2": 3.42}, "formation_energy_with_fermi_level_in_mid_gap_eV": null, "growth_for_these_energies": {"favours_the_defect": "most", "chemical_potentials_from_elements_at_0_K_eV": {"S": -0.83}, "in_equilibrium_with": ["the phases into which the crystal would decompose, in its place", "elemental Ag", "elemental As", "solid InAs from the Materials Project", "solid AgIn₅S₈ from the Materials Project"]}, "capture_of_a_carrier": {"charge_before": 1, "captures": "hole", "zero_phonon_line_eV": 0.4, "relaxation_energy_eV": 0.63, "mean_phonon_energy_meV": 10, "huang_rhys_factor": 61.7, "classical_barrier_to_nonradiative_capture_eV": 0.02, "emission_peak_if_radiative_eV": null, "emission_width_at_300_K_eV": null}}, "structure": {"cell": {"a": 4.153, "c": 17.762}, "sites": [["Ag", "2a", 0, 0, 0], ["In", "4e", 0, 0, 0.3378], ["As", "2c", 0, 0.5, 0.25], ["S", "4f", 0, 0.5, 0.5826]], "relaxed_in": "r²SCAN+rVV10", "starting_structure": "a calculated one, made by putting other elements into a structure from the Materials Project or the Crystallography Open Database and relaxing it with the learned potential PET-OMat"}, "ground_state": {"method": "r²SCAN+rVV10", "program": "our DFT code", "energy_above_hull_meV_per_atom": 54, "magnetic_order": "none"}, "notes_on_the_results": {"notes": ["Charges from +2 to −2 were calculated, in a supercell of 54 atoms whose images lie 12.5 Å apart. There, at one mean-value k-point, away from Γ, VASP relaxed 13 defect structures with PBEsol, and then, with r²SCAN+rVV10, the best at each charge that the defect held. A relaxation stops, often at its first step in the second functional, once it is predicted to gain under 4 meV more in the first or 8 meV in the second, and that gain is counted. One that runs out of steps may have up to 50 meV left. The size correction (after Kumagai and Oba) uses a static permittivity of 9.9 to 12.2 by axis, from our DFT code's perturbation theory with r²SCAN. That functional gives this crystal a direct gap of only 0.28 eV, so the permittivity is a rough one, from a coarse k-mesh that avoids the points of high symmetry.", "Aligned by the mean electrostatic potential, HSE06's valence-band top lies 0.35 eV below r²SCAN+rVV10's, and its conduction-band bottom 0.22 eV above r²SCAN+rVV10's, whose gap is 0.23 eV with the supercell's settings. Unless it is said below, a deep level stays put while those edges move, so its depth changes by that edge's shift.", "It isn't clear whether one of its orbitals shifts with a band edge from r²SCAN to HSE06, which leaves its acceptor level (between 0.32 and 0.80 eV above the valence-band top) and its formation energy unsettled.", "At a charge of +2, its 2 nearest In (at first 2.51 Å away) move about 0.6 Å outwards, and its 2 nearest Ag (at first 2.54 Å away) move about 0.65 Å outwards. At a charge of 0, its 2 nearest In (at first 2.51 Å away) move about 0.3 Å inwards, and its 2 nearest Ag (at first 2.54 Å away) move about 0.85 Å inwards.", "These energies put the crystal 54 meV per atom above its competing phases of other formulas, so it is taken as level with them, which narrows the chemical potentials' range or fixes them.", "At a charge of +1 the defect can capture a hole from the valence-band top, which frees 0.40 eV. The atoms then move, by 9.1 amu^½ Å in mass-weighted distance, and give 0.63 eV to phonons, which is more than that, so it gives off no light. By the forces that set off that motion, the phonons' mean energy is 10 meV, and so the Huang–Rhys factor is 62. The two states' parabolas cross 0.02 eV up, which is the classical barrier to capture without light. Any error in HSE06's gap passes into these energies. This capture is at the level (+2/+1), 0.40 eV above the valence-band top and 0.40 eV below the conduction-band bottom. That isn't among the levels above, since the state at a charge of +1 misses being stable by 0.36 eV where it comes nearest. In that state, with one unpaired electron and 44% of the atoms' spin on one In, its 2 nearest In (at first 2.51 Å away) move by up to 0.5 Å outwards and 0.2 Å inwards, and its 2 nearest Ag (at first 2.54 Å away) move about 0.6 Å outwards. Stiff modes rule the phonons' mean energy, so the Huang–Rhys factor is a lower bound. In our tests in GaN, this method's emission peaks were 0.15 to 0.9 eV too low.", "These numbers aren't settled, and are only for information. With the Fermi level at the valence-band top, the formation energy came out at 1.35 eV at a charge of 0. Counted from the valence-band top, the runs put the level (+2/0) at 0.05 eV. In mid-gap the formation energy came out at 1.35 eV.", "No growth is in equilibrium with so unstable a crystal. Its own atoms' chemical potentials are on average 0.05 eV higher than those that are used, and one element's may be many times that, which would shift the formation energies, but not the levels."]}, "run_times": {"this_property": ["Our DFT code, r²SCAN single point, 2 runs (6 atoms): 6 s (64 k-points) and 10 s (243 k-points) on 4 vCPUs (Intel Xeon).", "Our DFT code, r²SCAN single point with band energies, 3 runs (6 atoms, 144 k-points): from 9 s (bands at 3 k-points) to 32 s (bands at 87 k-points) on 4 vCPUs, summing to 57 s.", "Our DFT code, HSE06 single point, 2 runs (6 atoms, 147 k-points): 35 to 60 s each on 16 vCPUs (AMD EPYC).", "Our DFT code, HSE06 single point with band energies (6 atoms, 147 k-points, bands at 3 k-points): 84 s on 16 vCPUs (AMD EPYC).", "Our DFT code, r²SCAN single point with band energies (6 atoms, 147 k-points, bands at 4 k-points): 7 s on 4 vCPUs (AMD EPYC).", "Our DFT code, r²SCAN DFPT permittivity and Born charges with their ground state (6 atoms, 64 k-points): 3.4 min on 4 vCPUs (AMD EPYC).", "Our DFT code, r²SCAN DFPT Γ-point phonons with their ground state (6 atoms, 64 k-points): 12 min on 4 vCPUs (AMD EPYC).", "pydefect, finite-size charge corrections, 16 runs: 2 to 3 s each on 4 vCPUs, summing to 34 s.", "Its runs, timed or not, include those on the perfect crystal, and any on an element, but not those behind its hull of competing phases."]}}